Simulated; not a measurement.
{"formula": "MgSbS2I", "space_group": "C2/m", "property": "relaxed structure and formation energy", "method": {"name": "r²SCAN+rVV10", "program": "dft", "known_error": "On layered crystals in our tests, it missed measured formation enthalpies by 0.08 eV per atom and volumes by 1.9% on average. Its competing phases and elements may have used any of our builds. Put on one zero, their energies agreed within 0.13 meV per atom in nine of ten, but about one magnetic run in fifty ended in another state."}, "notes": ["A learned potential took the relaxation's first steps, and DFT finished it. No distortion of lower symmetry was looked for, except any that an order of spins or orbitals brings, so the crystal may be unstable against one.", "The values with spin–orbit coupling rest on a further run, with no atom moved. All the others leave it out.", "The hull is built from a list of measured and predicted phases of these elements, in the same method. Most of those were relaxed by a learned potential and then loosely by DFT, which in a few left the potential's cell as it was.", "A label such as Mg1 counts that element's sites, in the structure's order.", "Our list of phases has no other structure of this formula, so none was compared.", "The gap in r²SCAN+rVV10 is typically 20 to 30% too narrow, by our tests.", "With spin–orbit coupling a gap in r²SCAN+rVV10 is usually too narrow, so it needn't be nearer the real one than the gap without."], "structure": {"cell": {"a": 13.038, "b": 3.94, "c": 9.802, "beta": 92.84}, "sites": [["Mg", "2a", 0, 0, 0], ["Mg", "2c", 0, 0, 0.5], ["Sb", "4i", 0.2993, 0, 0.183], ["S", "4i", 0.0741, 0, 0.7609], ["S", "4i", 0.3621, 0, 0.9504], ["I", "4i", 0.3627, 0, 0.579]], "relaxed_in": "r²SCAN+rVV10", "before_relaxation": {"source": "a calculated one from the Alexandria database", "space_group": "C2/m", "cell": {"a": 13.191, "b": 3.976, "c": 9.942, "beta": 93.04}, "sites": [["Mg", "2a", 0, 0, 0], ["Mg", "2c", 0, 0, 0.5], ["Sb", "4i", 0.2991, 0, 0.1804], ["S", "4i", 0.0747, 0, 0.7629], ["S", "4i", 0.3621, 0, 0.9495], ["I", "4i", 0.3636, 0, 0.5781]]}}, "values": {"formation_energy_eV_per_atom": -0.876, "energy_above_hull_meV_per_atom": 32, "cohesive_energy_eV_per_atom": 3.32, "band_gap_eV": 1.57, "gap_is_direct": false, "least_direct_gap_eV": 1.59, "density_g_per_cm3": 4.45, "volume_Å3_per_atom": 25.14, "magnetic_order": "none", "formation_energy_with_spin_orbit_eV_per_atom": -0.866, "band_gap_with_spin_orbit_eV": 1.42, "least_direct_gap_with_spin_orbit_eV": 1.44, "dimensions_of_bonding": 2, "is_polar": false, "nearest_neighbours_Å": {"Sb–S": 2.46, "Mg–S": 2.58, "Mg–I": 2.8}, "neighbours": {"Mg1": "6 S (2 at 2.58 and 4 at 2.69 Å) [MgS₆ octahedron, angles 84 to 96°]", "Mg2": "2 S at 2.69 Å and 4 I at 2.80 Å [MgS₂I₄ octahedron, angles 87 to 93°]", "Sb": "5 S (1 at 2.46, 2 at 2.61 and 2 at 3.12 Å)", "S1": "2 Mg at 2.58 and 2.69 Å and 2 Sb at 2.61 Å", "S2": "3 Sb (1 at 2.46 and 2 at 3.12 Å) and 2 Mg at 2.69 Å", "I": "2 Mg at 2.80 Å (90° apart)"}, "shortest_distances_of_other_pairs_Å": {"Mg–Sb": 3.8, "Mg–Mg": 3.94, "Sb–Sb": 3.94}, "lowest_mixture_of_other_formulas": [{"formula": "SbSI", "space_group": "Pnma", "share_of_atoms": 0.6, "formation_energy_eV_per_atom": -0.379, "structure_is_from": "the Materials Project"}, {"formula": "MgS", "space_group": "Fm-3m", "share_of_atoms": 0.4, "formation_energy_eV_per_atom": -1.699, "structure_is_from": "the Materials Project"}], "energy_above_that_mixture_meV_per_atom": 32}, "notes_on_the_results": {"notes": ["Through its 6 S, Mg1 shares edges with 2 Mg and 6 Sb, and corners with 2 Mg (Mg–S–Mg 137°) and 4 Sb. Through its 2 S and 4 I, Mg2 shares edges with 2 Mg, and corners with 2 Mg (Mg–S–Mg 137°) and 4 Sb. Through its 5 S, Sb shares edges with 3 Mg and 4 Sb, and corners with 4 Mg.", "The strongest bonds, judged by their lengths, form layers, and the shortest contact between those is Sb–S at 3.12 Å.", "The formation energy is relative to hcp Mg, rhombohedral Sb, orthorhombic S₈ and solid I₂.", "No moments survive from a start with parallel spins.", "The band gap is indirect, from a point near k = (0.34, 0, 0.28) to a point near k = (0.6, 0, 0.07). At their nearest, the two edges' k-points lie 0.18 Å⁻¹ apart. The least direct gap lies at a point near k = (0.4, 0, 0.27). Here k is in the reciprocal axes of the conventional cell."]}, "run_times": {"relaxation_and_ground_state": ["The learned potential PET-MAD, first guess at the structure, which DFT may not use (10 atoms): 13 s on 4 vCPUs (AMD EPYC).", "r²SCAN+rVV10 single point, 2 runs (10 atoms): 10 s (24 k-points) and 21 s (40 k-points, spin-polarised) on 4 vCPUs (Intel Xeon).", "r²SCAN+rVV10 relaxation, 2 runs (10 atoms): 10 s (160 k-points, 2 steps) and 18 s (40 k-points, 8 steps) on 16 vCPUs (Intel Xeon).", "r²SCAN+rVV10 single point with band energies (10 atoms, 40 k-points, bands at 99 k-points): 11 s on 16 vCPUs (Intel Xeon).", "r²SCAN+rVV10 single point with band energies (10 atoms, 40 k-points, bands at 28 k-points): 17 s on 4 vCPUs (Intel Xeon).", "r²SCAN+rVV10+SOC single point with band energies, 2 runs (10 atoms, 24 k-points): 12 s (with a search for the band edges over many further k-points) and 19 s (bands at 13 k-points) on 16 vCPUs (Intel Xeon).", "Together these used 23 vCPU-minutes."]}}